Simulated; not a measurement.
{"subject": "In₂O₃ with Nb on 3.12% of the In sites (9.5×10²⁰ cm⁻³)", "series": ["Dopants on 3.12% of the In sites of In₂O₃ (9.5×10²⁰ cm⁻³)", "Nb on In in In₂O₃"], "host": {"name": "In₂O₃", "space_group": "Ia-3", "conventional_vectors_ang": {"a": [0.0, 0.0, -10.157], "b": [0.0, 10.157, 0.0], "c": [10.157, 0.0, 0.0]}, "about": "Its lattice was relaxed beforehand in our DFT code, with r²SCAN.", "conduction_edge_at": "Γ", "valence_edge_at": "0.19 of the way from Γ to H"}, "cell": {"about": "One neutral dopant in a periodic cell with the undoped lattice, so the dopants form an ordered array, all of them substitutional, with no pairs, clusters or compensating defects. It doesn't show whether so much can be dissolved, or how much of it would be active in a real sample. In particular, one neutral dopant can't form a negative DX centre by taking another's electron.", "formula": "In31O48Nb", "nearest_dopants_apart_ang": 10.2, "vectors_ang": [[10.157, 0.0, 0.0], [0.0, 10.157, 0.0], [0.0, 0.0, 10.157]]}, "structure": {"method": "r²SCAN in VASP 6.6.1 (our patched build), on a k-mesh of 3×3×3, through Γ, with our own optimiser. PBEsol first relaxed 12 starts with no symmetry in a cell of 80 atoms: the dopant on each of the 2 distinct sites, and on the best one or two, with its neighbours moved out or in, with a bond broken in either of two ways, and shaken. r²SCAN then relaxed the lowest few there, each with the symmetry that it nearly had, and the best once more with no symmetry and a bond stretched. That search was repeated in a cell of 40 atoms, where free electrons cost more, and its best form, if new, was tried too. A form with less symmetry is taken only if it's lower by about 0.03 eV. In r²SCAN, a dopant whose valence differs from the replaced atom's began with a moment, and unless one is given lost it, or was lower without it. A hybrid's own relaxation, which wasn't run, might trap a carrier that this leaves free.", "known_error": "The search can miss a lower form for a dopant with two or more spare electrons. ", "site": "In 24d, beside 6 O", "point_group": "2", "keeps_the_site's_symmetry": true, "dopant's_move_ang": 0.05, "bonds_ang": ["O 1.947", "O 1.947", "O 1.963", "O 1.963", "O 2.162", "O 2.162"], "the_replaced_atom's_bonds_ang": ["O 2.135", "O 2.135", "O 2.205", "O 2.205", "O 2.228", "O 2.228"], "atoms_near_the_dopant_ang": ["Nb 0.000 0.000 0.000", "O -1.424 -0.862 -1.010", "O -1.424 0.862 1.010", "O 0.657 -1.201 1.407", "O 0.657 1.201 -1.407", "O 1.201 -1.383 -1.148", "O 1.201 1.382 1.148", "In 2.265 0.026 2.544", "In 2.265 -0.026 -2.544", "In -0.289 -2.225 -2.575", "In -0.289 2.225 2.575", "In 2.264 -2.557 0.307", "In 2.264 2.557 -0.307", "O 3.533 0.973 -1.107", "O 3.533 -0.973 1.106", "In -2.858 0.014 -2.564", "In -2.858 -0.014 2.564", "In -0.327 -2.887 2.538", "In -0.327 2.887 -2.538", "In -2.872 -2.570 -0.314", "In -2.872 2.570 0.314", "O -1.398 -1.338 3.512", "O -1.398 1.338 -3.512", "O 0.914 -0.969 -3.940", "O 0.914 0.969 3.940"], "other_forms": [{"energy_over_it_eV": 0.25, "site": "In 8b, beside 6 O", "point_group": "-3", "keeps_the_site's_symmetry": true, "dopant's_move_ang": 0.0, "bonds_ang": ["O 2.054", "O 2.054", "O 2.054", "O 2.054", "O 2.054", "O 2.054"], "moment_bohr_magnetons": 0.61}], "notes": ["Another site or form lies close, and the other methods might prefer it."]}, "lattice_strain": {"method": "r²SCAN in VASP 6.6.1 (our patched build): the doped cell's stress, less the undoped cell's and corrected for the plane waves' cutoff and the forces left on its atoms, over the host's stiffness. This is the strain that would free the cell, to first order, averaged over the dopant's orientations. It includes the free carriers' own effect. The bands below are at the undoped lattice, and the gap's further change is the undoped host's under this strain, in r²SCAN.", "known_error": "Against measured lattices, for 17 dopants in Si, Ge, diamond, GaAs, GaSb and two oxides, the median error in the strain over the dopants' density was 0.25 Å³, or 9%, with every sign right, which passed our check. In those oxides, Nb's in SrTiO₃ was 1% too large, and Sn's in In₂O₃ 37% too small. It has no layered host.", "mean_linear_strain_percent": 0.225, "linear_strain_over_the_dopants'_density_ang3": 2.36, "gap's_further_change_eV": -0.038}, "bands": {"method": "Each method is a self-consistent run in VASP 6.6.1 (our patched build) on the structure above, with a Gaussian smearing of 0.08 eV and no spin–orbit coupling. Our own script unfolds its orbitals by projecting them on the host's Bloch states. A doped cell's band edge is where most of the weight of the host's edge state has gone, so the dopant's own states may lie in the gap beyond it. Where the dopant splits degenerate states, an edge or valley is the mean of those that fold onto one k-point of the cell. Changes are from the same cell with no dopant, and an edge's own shift is against the mean potential at the cores of the host's atoms beyond the dopant's neighbours. A share on an atom is that of the weight within all the atoms' spheres. Carriers count as free where over half of their orbital (or 35%, if that gives a whole number of them) lies on the host's few states nearest the edge, or nearly all on its nearest dozen, and the edge itself holds some. Two filled orbitals that share one such state evenly count as one. The plane waves reach 430 eV, with the PAW files In_d_GW, Nb_sv and O_GW. The undoped host's Fermi surface for that many carriers comes from fine k-meshes of its primitive cell, in the same method, at 0 K, and gives the rigid bands' values. The unfolded band's shift and slope at one pair of k-points then give the values with the dopant, and those with the same carriers in a uniform background in its place. Those points lie away from the array's Bragg planes, on HSE06's surface for the nearest of 0.5, 1, 2 or 3 carriers in the cell. An ordered array also slows an orbital just by mixing in the host's states that it folds nearby, as a random alloy wouldn't. So the slope is divided by that which the same mixture of up to 14 of the nearest would have in the rigid bands. The Fermi level and the edges keep the array's repulsion between those states, except among nearly level ones, whose mean is taken. The optical mass is ne²/ε₀ωp², with ωp unscreened, so a measured plasma edge lies lower by about √ε∞. It has no enhancement by phonons. None of these functionals has the carriers' dynamical screening, which narrows a real doped crystal's gap, and only the hybrid has part of their exchange. The absorption edge is the lowest vertical transition that the carriers don't block, whether or not it's allowed, with no excitons or band tails. The band that holds no carriers is taken to shift as its edge does. The array folds host states near the conduction edge onto each other, and the dopant's self-consistent potential mixes them. The scattering potential is the root-mean-square matrix element between those that first become nearly level, about 1.21 eV from the edge and 0.62 Å⁻¹ apart, times the cell's volume. Where a second band is nearly level at the same wavevector, the mean includes the element with it too, which may be zero by symmetry. In the Born approximation the rate of scattering between them goes as its square. It isn't a mobility, and says nothing of scattering between other states. It's left out where the dopant mixes them strongly with further levels. Levels are from the doped cell's valence edge, and their ranges are over the k-points that were run. The dopant's own are the states with over a quarter of their weight on it, within the energies that were looked at.", "known_error": "The masses missed our check against measured plasma energies: for 10 pairs of host and dopant, HSE06's median error was 32%, and the meta-GGAs' 19 to 34%. In HSE06, Mo in In₂O₃ got no mass, and counts as a miss. P in Ge was within 1%, Sn in In₂O₃ about 10% too light, C in GaAs 45% too heavy, and Nb in SrTiO₃ 65% too light. Two labs' masses for Al in ZnO themselves differ by a factor of 1.8. The rise of the absorption edge, or of the Fermi level over the valence edge, missed our check: for 10 donors in oxides and GaN, HSE06's was always above the measured one, by a median of 0.24 eV, or 82%, and the meta-GGAs' by 0.23 to 0.29 eV. It had the right order in 39 of the 41 pairs of one lab's samples that differ by over 0.05 eV. The gap's narrowing by carriers missed our check: for Si in β-Ga₂O₃ and Zn in GaAs, HSE06 gave only about 12% of that inferred from measurements, and the meta-GGAs about 5%. Which of a dopant's carriers are bound, and its own levels, weren't checked against measurements, and one dopant in a cell can't be a mixture of charge states. Mo on 6.25% of In₂O₃'s In sites has no free electrons here in HSE06, though measured Mo-doped films have 2 to 5×10²⁰ cm⁻³. In our tests on F in ZnO and Al in Si, a cutoff of 620 eV with finer grids moved the meta-GGAs' change of gap, Fermi level and mass by at most 1%. For Al in 54 atoms of Si, a finer k-mesh moved HSE06's by 3%, 1% and under 1%. The array's shape matters. For 147 dopants in two shapes of cell, scaled to one concentration, r²SCAN's change of gap differed by a median of 0.012 eV (28% of it), and for one in ten by over 0.04 eV, or more than its own size. Between two shapes of cell, for 120 donors and acceptors in r²SCAN, the dopant's effect on the Fermi level differed by a median of 0.006 eV (2% of its depth), and for one in ten by over 0.04 eV (9%). Its effect on the mass differed by under 4% of the mass for nine in ten. ", "HSE06, a screened hybrid": {"k_mesh": "2×2×2, shifted off Γ", "spin": "It was run without spin.", "outcome": "Each dopant gives 2 free electrons to the host's conduction band, or 1.9×10²¹ cm⁻³.", "undoped_gap_eV": 2.587, "gap_change_eV": -0.095, "conduction_edge": {"shift_eV": -0.177, "weight_kept_percent": 98, "on_the_dopant_percent": 0.5}, "valence_edge": {"shift_eV": -0.083, "weight_kept_percent": 89, "on_the_dopant_percent": 0.0, "split_between": [{"shift_eV": -0.304, "weight_percent": 9}, {"shift_eV": -0.06, "weight_percent": 81}]}, "free_electrons": {"with_the_dopant": {"fermi_level_above_the_conduction_edge_eV": 1.639, "fermi_level_above_the_valence_edge_eV": 4.131, "absorption_edge's_rise_eV": 1.566, "optical_mass_in_electron_masses": 0.527, "unscreened_plasma_energy_eV": 2.24}, "undoped_in_a_uniform_background": {"gap_change_eV": -0.215, "fermi_level_above_the_conduction_edge_eV": 1.783, "absorption_edge's_rise_eV": 1.59, "optical_mass_in_electron_masses": 0.426, "unscreened_plasma_energy_eV": 2.49}, "undoped_with_rigid_bands": {"fermi_level_above_the_conduction_edge_eV": 1.708, "absorption_edge's_rise_eV": 1.73, "optical_mass_in_electron_masses": 0.44, "unscreened_plasma_energy_eV": 2.45, "states_at_the_fermi_level_per_eV_cm3": 2.3e+21}}, "band_at_the_fermi_surface": {"slope_over_the_undoped_band's": 0.83, "with_only_the_seven_nearest_put_down_to_the_array": 0.83, "with_the_array's_own_slowing": 0.82, "weight_kept_percent": 77, "on_the_dopant_percent": 12.0, "mostly_in_its_shell": "d", "on_the_replaced_atom_when_undoped_percent": 1.6}, "scattering_potential_for_electrons_eV_ang3": 40.0, "dopant's_own_levels": [{"shell": "d", "lies": "in the conduction band", "mean_eV": 4.54, "range_eV": [4.51, 4.57], "filled_percent": 0, "on_the_dopant_percent": 61}, {"shell": "d", "lies": "in the conduction band", "mean_eV": 4.97, "range_eV": [4.95, 4.99], "filled_percent": 0, "on_the_dopant_percent": 28}, {"shell": "d", "lies": "in the conduction band", "mean_eV": 5.45, "range_eV": [5.44, 5.46], "filled_percent": 0, "on_the_dopant_percent": 49}], "energies_looked_at_eV": [-1.1, 6.0]}, "r²SCAN, a meta-GGA": {"k_mesh": "3×3×3, through Γ", "spin": "It was run without spin.", "outcome": "Each dopant gives 2 free electrons to the host's conduction band, or 1.9×10²¹ cm⁻³.", "undoped_gap_eV": 1.647, "gap_change_eV": 0.079, "conduction_edge": {"shift_eV": -0.001, "weight_kept_percent": 98, "on_the_dopant_percent": 0.5}, "valence_edge": {"shift_eV": -0.08, "weight_kept_percent": 89, "on_the_dopant_percent": 0.0, "split_between": [{"shift_eV": -0.299, "weight_percent": 8}, {"shift_eV": -0.06, "weight_percent": 82}]}, "free_electrons": {"with_the_dopant": {"fermi_level_above_the_conduction_edge_eV": 1.543, "fermi_level_above_the_valence_edge_eV": 3.269, "absorption_edge's_rise_eV": 1.644, "optical_mass_in_electron_masses": 0.62, "unscreened_plasma_energy_eV": 2.06}, "undoped_in_a_uniform_background": {"gap_change_eV": -0.042, "fermi_level_above_the_conduction_edge_eV": 1.702, "absorption_edge's_rise_eV": 1.681, "optical_mass_in_electron_masses": 0.462, "unscreened_plasma_energy_eV": 2.39}, "undoped_with_rigid_bands": {"fermi_level_above_the_conduction_edge_eV": 1.691, "absorption_edge's_rise_eV": 1.713, "optical_mass_in_electron_masses": 0.462, "unscreened_plasma_energy_eV": 2.39, "states_at_the_fermi_level_per_eV_cm3": 2.4e+21}, "rigid_bands'_change_with_spin_orbit_coupling": {"fermi_level's_depth_eV": -0.002, "optical_mass_percent": 0}}, "band_at_the_fermi_surface": {"slope_over_the_undoped_band's": 0.75, "with_only_the_seven_nearest_put_down_to_the_array": 0.74, "with_the_array's_own_slowing": 0.73, "weight_kept_percent": 69, "on_the_dopant_percent": 15.0, "mostly_in_its_shell": "d", "on_the_replaced_atom_when_undoped_percent": 1.7}, "scattering_potential_for_electrons_eV_ang3": 37.0, "dopant's_own_levels": [{"shell": "d", "lies": "in the conduction band", "mean_eV": 3.6, "range_eV": [3.49, 3.83], "filled_percent": 0, "on_the_dopant_percent": 57}, {"shell": "d", "lies": "in the conduction band", "mean_eV": 4.37, "range_eV": [4.27, 4.46], "filled_percent": 0, "on_the_dopant_percent": 49}], "energies_looked_at_eV": [-1.1, 5.2], "notes": ["The mass with the dopant is rough, and may change much with the cell, since the band keeps only 69% of its weight at the sampled k-points."]}, "TASK, a meta-GGA made for band gaps": {"k_mesh": "3×3×3, through Γ", "spin": "It was run without spin.", "undoped_gap_eV": 2.672, "gap_change_eV": 0.028, "conduction_edge": {"shift_eV": -0.053, "weight_kept_percent": 98, "on_the_dopant_percent": 0.5}, "valence_edge": {"shift_eV": -0.081, "weight_kept_percent": 90, "on_the_dopant_percent": 0.0, "split_between": [{"shift_eV": -0.297, "weight_percent": 7}, {"shift_eV": -0.061, "weight_percent": 82}]}, "gap_between_the_cell's_filled_and_empty_bands_at_the_k_points_run_eV": -0.277, "scattering_potential_for_electrons_eV_ang3": 41.0, "dopant's_own_levels": [{"shell": "d", "lies": "in the conduction band", "mean_eV": 4.21, "range_eV": [4.12, 4.25], "filled_percent": 6, "on_the_dopant_percent": 66}, {"shell": "d", "lies": "in the conduction band", "mean_eV": 4.61, "range_eV": [4.21, 5.24], "filled_percent": 0, "on_the_dopant_percent": 59}], "energies_looked_at_eV": [-1.1, 6.2], "notes": ["The cell's own gap is negative, as its filled and empty bands overlap."]}, "LAK, a meta-GGA made for gaps and bonding": {"k_mesh": "3×3×3, through Γ", "spin": "It was run without spin.", "outcome": "Each dopant gives 2 free electrons to the host's conduction band, or 1.9×10²¹ cm⁻³.", "undoped_gap_eV": 1.913, "gap_change_eV": 0.091, "conduction_edge": {"shift_eV": 0.014, "weight_kept_percent": 98, "on_the_dopant_percent": 0.5}, "valence_edge": {"shift_eV": -0.077, "weight_kept_percent": 89, "on_the_dopant_percent": 0.0, "split_between": [{"shift_eV": -0.292, "weight_percent": 8}, {"shift_eV": -0.058, "weight_percent": 81}]}, "free_electrons": {"with_the_dopant": {"fermi_level_above_the_conduction_edge_eV": 1.486, "fermi_level_above_the_valence_edge_eV": 3.49, "absorption_edge's_rise_eV": 1.597, "optical_mass_in_electron_masses": 0.691, "unscreened_plasma_energy_eV": 1.95}, "undoped_in_a_uniform_background": {"gap_change_eV": -0.015, "fermi_level_above_the_conduction_edge_eV": 1.66, "absorption_edge's_rise_eV": 1.665, "optical_mass_in_electron_masses": 0.461, "unscreened_plasma_energy_eV": 2.39}, "undoped_with_rigid_bands": {"fermi_level_above_the_conduction_edge_eV": 1.654, "absorption_edge's_rise_eV": 1.674, "optical_mass_in_electron_masses": 0.462, "unscreened_plasma_energy_eV": 2.39, "states_at_the_fermi_level_per_eV_cm3": 2.4e+21}}, "band_at_the_fermi_surface": {"slope_over_the_undoped_band's": 0.67, "with_only_the_seven_nearest_put_down_to_the_array": 0.67, "with_the_array's_own_slowing": 0.66, "weight_kept_percent": 59, "on_the_dopant_percent": 22.0, "mostly_in_its_shell": "d", "on_the_replaced_atom_when_undoped_percent": 1.7}, "scattering_potential_for_electrons_eV_ang3": 36.0, "dopant's_own_levels": [{"shell": "d", "lies": "in the conduction band", "mean_eV": 3.76, "range_eV": [3.54, 4.16], "filled_percent": 1, "on_the_dopant_percent": 61}, {"shell": "d", "lies": "in the conduction band", "mean_eV": 4.53, "range_eV": [4.43, 4.64], "filled_percent": 0, "on_the_dopant_percent": 52}], "energies_looked_at_eV": [-1.1, 5.5], "notes": ["The mass with the dopant is rough, and may change much with the cell, since the band keeps only 59% of its weight at the sampled k-points."]}}, "run_times": ["PBEsol relaxation of a doped cell in VASP, 12 runs (80 atoms): 411 to 1,375 s each on 16 vCPUs (AMD EPYC).", "r²SCAN relaxation of a doped cell in VASP, 15 runs (40 to 80 atoms): 606 to 20,076 s each on 32 vCPUs (AMD EPYC, Intel Xeon).", "PBEsol relaxation of a doped cell in VASP, 12 runs (40 atoms): 180 to 638 s each on 8 vCPUs (AMD EPYC, Intel Xeon).", "r²SCAN relaxation of a doped cell in VASP, 2 runs (40 atoms): 1,222 to 1,366 s each on 16 vCPUs (Intel Xeon).", "r²SCAN bands of the doped cell in VASP (80 atoms): 2,216 s on 32 vCPUs (AMD EPYC).", "r²SCAN bands of the undoped cell in VASP (80 atoms): 1,084 s on 32 vCPUs (AMD EPYC).", "r²SCAN bands of the undoped cell with carriers in a uniform background in VASP (80 atoms): 980 s on 32 vCPUs (AMD EPYC).", "TASK bands of the doped cell in VASP (80 atoms): 3,717 s on 32 vCPUs (AMD EPYC).", "TASK bands of the undoped cell in VASP (80 atoms): 790 s on 32 vCPUs (AMD EPYC).", "TASK bands of the undoped cell with carriers in a uniform background in VASP (80 atoms): 970 s on 32 vCPUs (Intel Xeon).", "LAK bands of the doped cell in VASP (80 atoms): 1,326 s on 32 vCPUs (AMD EPYC).", "LAK bands of the undoped cell in VASP (80 atoms): 625 s on 32 vCPUs (AMD EPYC).", "LAK bands of the undoped cell with carriers in a uniform background in VASP (80 atoms): 794 s on 32 vCPUs (Intel Xeon).", "HSE06 bands of the doped cell in VASP (80 atoms): 7,935 s on 32 vCPUs (AMD EPYC).", "HSE06 bands of the undoped cell in VASP (80 atoms): 4,888 s on 32 vCPUs (Intel Xeon).", "HSE06 bands of the undoped cell with carriers in a uniform background in VASP (80 atoms): 5,786 s on 32 vCPUs (AMD EPYC).", "r²SCAN stress of the doped cell in VASP (80 atoms): 2,214 s on 32 vCPUs (AMD EPYC).", "r²SCAN stress of the undoped cell in VASP (80 atoms): 1,470 s on 16 vCPUs (AMD EPYC)."]}